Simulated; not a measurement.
{"material": "amorphous In₆₀Sn₁₄W₁₄Ga₁₂ oxide", "family": "amorphous oxide semiconductors", "design": {"base": "In", "second": "Ga", "second_percent": 12, "third": "W", "third_percent": 14, "fourth": "Sn", "fourth_percent": 14}, "nominal_atomic_percent": {"Ga": 4.32, "In": 21.58, "O": 64.03, "Sn": 5.04, "W": 5.04}, "method": "One cell of this glass, which learned potentials quenched from the melt and DFT then relaxed. One cell's values scatter about the glass's. Springs kept the hot anions from pairing. So fast a quench leaves more disorder than a real glass has, and the composition may really crystallise or unmix. VASP then calculated the cells in r²SCAN+rVV10 at one k-point, without spin. A cell counts as relaxed if no force is over 0.15 eV/Å. A learned potential proposes how the ions follow a strain or a field, and directions in which it slides are pinned. That can leave one cell's modulus a fifth too high. The moduli are Voigt's averages, an upper bound. Neighbours are counted within 1.32 times the cation's usual distance to its three nearest anions, and their means are over the cations. The mean bond length averages each kind of bond's median. The formation energy is from the elements' crystals and molecules, whose runs had their own cutoff and k-meshes, with no correction. The electrons' responses are plain r²SCAN's. ε∞ is from our DFT code, by perturbation theory on a 3×3×3 mesh, with the cells as VASP had relaxed them. The ions' part of κ is VASP's, with Born charges from a finite field at one k-point. The spectrum is VASP's, of independent electrons on a 3×3×3 mesh, with the empty bands raised by HSE06's shift. Tauc's line is fitted where α is 30,000 to 200,000 per cm, and no gap is given where it ends well below the cells' lowest transitions. The index is at 633 nm, from our DFT code's ε∞, with that spectrum's dispersion.", "check_against_measurements": {"summary": "Against measurements on dense films and bulk glasses of oxides and oxynitrides, this method's mean error, and its root-mean-square error in a change, were: density 1% low and 5% (45 cases); Young's modulus 18% low and 21% (29 cases); index 1% high and 3% (34 cases); dielectric constant κ 3% low and 37% (76 cases); Tauc gap 13% low and 23% (31 cases, and 1 with no value). Over amorphous materials of all sorts, they were 1% high and 2% for 50 bond lengths, and 1% high and 13% for 53 coordination numbers. No formation energy or thermal conductivity was compared. Those cases had ε∞ from VASP's finite field at one k-point, so the index and κ with our DFT code's ε∞ haven't been compared with measurements.", "properties": {"density": {"bar": "met", "least_change_taken_as_resolved": "12%"}, "Young's modulus": {"bar": "missed, with an error in a change of 21% (23% among films), against a bar of 11% and 64% for predicting no change", "least_change_taken_as_resolved": "26%"}, "refractive index": {"bar": "missed, with an error in a change of 4.1% among films, against a bar of 3.5% and 19% for predicting no change", "least_change_taken_as_resolved": "7%"}, "dielectric constant κ": {"bar": "missed, with an error in a change of 37% (45% among films), against a bar of 15% and 90% for predicting no change", "least_change_taken_as_resolved": "57%"}, "mean bond length": {"bar": "missed, with an error in a change of 2.7% among films, against a bar of 2% and 22% for predicting no change", "least_change_taken_as_resolved": "4%"}, "mean coordination number": {"bar": "missed, with an error in a change of 13% (15% among films), against a bar of 10% and 69% for predicting no change", "least_change_taken_as_resolved": "17%"}}}, "atoms_in_the_cell": {"Ga": 4, "In": 22, "O": 64, "Sn": 5, "W": 5}, "density_g_per_cm3": 6.94, "youngs_modulus_gpa": 114.268, "mean_coordination": 5.639, "mean_bond_length_angstrom": 2.08, "formation_energy_ev_per_atom": -1.916, "static_dielectric_constant": 16.746, "refractive_index": 2.141, "tauc_gap_ev": 3.18, "bulk_modulus_gpa": 111.779, "shear_modulus_gpa": 42.97, "electronic_dielectric_constant": 4.37, "hse06_gap_between_levels_at_gamma_ev": 3.003, "failures": [], "structure_from_the_learned_potential": {"cubic_cell_side_angstrom": 10.886, "positions_angstrom": {"Ga": [[2.251, 10.115, 0.44], [2.903, 7.971, 9.233], [5.235, 4.716, 1.265], [5.929, 8.135, 10.352]], "In": [[0.077, 7.937, 0.201], [4.589, 8.524, 2.44], [2.817, 6.178, 0.726], [2.832, 0.36, 3.139], [6.897, 10.293, 7.704], [6.726, 5.458, 8.167], [8.376, 7.518, 5.482], [3.576, 2.901, 9.348], [8.911, 7.625, 8.757], [3.195, 5.566, 6.923], [8.404, 5.237, 0.342], [6.348, 2.446, 6.712], [10.79, 5.006, 3.051], [1.381, 0.207, 8.66], [8.309, 2.122, 1.993], [0.557, 5.085, 9.017], [1.433, 2.637, 5.927], [7.345, 4.973, 3.636], [3.483, 5.11, 3.76], [8.274, 8.189, 2.167], [3.627, 0.145, 6.275], [1.225, 8.107, 3.244]], "O": [[5.877, 9.827, 9.633], [0.038, 8.204, 8.522], [8.494, 9.089, 4.039], [2.416, 1.107, 4.951], [9.954, 8.791, 6.169], [10.048, 1.515, 0.74], [10.372, 7.212, 2.236], [9.151, 9.084, 0.54], [6.667, 6.278, 5.131], [4.337, 9.059, 6.47], [10.633, 0.983, 5.791], [4.012, 10.351, 1.276], [3.811, 4.37, 0.197], [3.88, 2.231, 2.632], [9.222, 5.779, 4.513], [8.531, 9.649, 8.834], [5.596, 3.616, 8.383], [10.738, 3.336, 7.452], [8.275, 3.339, 6.365], [2.593, 1.581, 7.632], [5.15, 1.715, 10.257], [10.299, 0.959, 8.786], [1.17, 3.106, 2.253], [5.275, 4.272, 3.047], [5.388, 0.683, 7.157], [6.877, 8.371, 6.771], [1.832, 5.857, 2.665], [7.249, 2.855, 3.659], [0.276, 6.003, 7.136], [2.728, 4.229, 5.455], [7.136, 6.876, 9.771], [0.481, 3.766, 10.66], [5.031, 0.486, 4.329], [0.446, 10.08, 10.409], [0.238, 9.911, 3.966], [4.273, 7.363, 10.276], [1.515, 0.537, 1.585], [6.738, 3.795, 0.684], [2.831, 9.779, 9.554], [8.524, 6.155, 7.254], [7.435, 6.29, 1.935], [4.449, 6.443, 2.01], [7.719, 0.98, 0.006], [2.1, 1.701, 10.345], [1.925, 8.404, 1.203], [0.027, 3.811, 4.788], [5.747, 8.495, 4.178], [9.878, 6.296, 10.175], [5.16, 2.971, 5.183], [1.557, 9.801, 6.863], [2.457, 7.43, 7.559], [6.352, 1.12, 2.111], [8.301, 0.212, 6.125], [7.615, 1.554, 8.281], [8.113, 4.196, 9.361], [1.118, 7.385, 5.194], [6.322, 8.928, 1.206], [5.102, 6.398, 7.329], [3.907, 6.687, 5.075], [2.497, 4.423, 8.481], [1.623, 6.735, 10.059], [9.14, 0.737, 3.383], [3.004, 9.203, 3.589], [9.197, 4.101, 1.987]], "Sn": [[5.764, 0.081, 0.438], [6.876, 2.674, 9.817], [9.361, 1.756, 7.194], [9.833, 4.755, 6.214], [9.399, 10.76, 10.285]], "W": [[0.765, 8.167, 6.802], [5.297, 7.733, 5.745], [0.84, 2.275, 0.748], [5.398, 2.071, 3.579], [9.638, 10.578, 4.699]]}}, "structure_relaxed_by_dft": {"cubic_cell_side_angstrom": 10.852, "positions_angstrom": {"Ga": [[2.254, 10.092, 0.423], [2.923, 7.956, 9.185], [5.226, 4.701, 1.26], [5.93, 8.096, 10.342]], "In": [[0.079, 7.917, 0.196], [4.576, 8.49, 2.448], [2.807, 6.149, 0.701], [2.811, 0.348, 3.133], [6.857, 10.261, 7.675], [6.717, 5.43, 8.122], [8.352, 7.512, 5.46], [3.56, 2.879, 9.306], [8.875, 7.618, 8.724], [3.185, 5.534, 6.904], [8.386, 5.228, 0.339], [6.319, 2.436, 6.672], [10.76, 4.987, 3.04], [1.363, 0.209, 8.619], [8.288, 2.12, 1.996], [0.547, 5.069, 8.999], [1.416, 2.621, 5.912], [7.326, 4.951, 3.636], [3.46, 5.066, 3.734], [8.242, 8.164, 2.166], [3.596, 0.123, 6.258], [1.231, 8.079, 3.223]], "O": [[5.862, 9.787, 9.603], [0.035, 8.195, 8.479], [8.47, 9.084, 4.023], [2.401, 1.108, 4.933], [9.929, 8.802, 6.134], [10.016, 1.505, 0.759], [10.329, 7.196, 2.215], [9.106, 9.06, 0.532], [6.644, 6.224, 5.157], [4.345, 9.021, 6.456], [10.617, 0.967, 5.815], [3.999, 10.322, 1.282], [3.799, 4.347, 0.183], [3.859, 2.214, 2.609], [9.201, 5.787, 4.485], [8.508, 9.637, 8.795], [5.567, 3.604, 8.352], [10.689, 3.35, 7.448], [8.24, 3.352, 6.341], [2.57, 1.589, 7.601], [5.123, 1.707, 10.229], [10.259, 0.976, 8.769], [1.177, 3.11, 2.278], [5.268, 4.244, 3.045], [5.348, 0.686, 7.142], [6.869, 8.331, 6.775], [1.819, 5.842, 2.642], [7.226, 2.832, 3.684], [0.283, 6.01, 7.112], [2.684, 4.22, 5.43], [7.127, 6.828, 9.754], [0.466, 3.765, 10.643], [5.01, 0.463, 4.306], [0.449, 10.031, 10.368], [0.267, 9.897, 3.944], [4.271, 7.325, 10.25], [1.492, 0.532, 1.581], [6.733, 3.775, 0.684], [2.845, 9.768, 9.501], [8.512, 6.142, 7.229], [7.392, 6.269, 1.931], [4.434, 6.413, 2.004], [7.693, 0.983, 10.848], [2.094, 1.696, 10.323], [1.943, 8.373, 1.199], [0.004, 3.786, 4.769], [5.78, 8.435, 4.154], [9.851, 6.284, 10.136], [5.094, 2.961, 5.174], [1.584, 9.764, 6.83], [2.46, 7.406, 7.513], [6.338, 1.127, 2.1], [8.266, 0.228, 6.099], [7.579, 1.551, 8.254], [8.102, 4.177, 9.328], [1.082, 7.339, 5.148], [6.309, 8.908, 1.218], [5.08, 6.372, 7.321], [3.893, 6.658, 5.044], [2.474, 4.406, 8.458], [1.619, 6.731, 10.004], [9.137, 0.766, 3.391], [3.006, 9.164, 3.614], [9.162, 4.093, 1.99]], "Sn": [[5.746, 0.083, 0.437], [6.847, 2.667, 9.783], [9.32, 1.767, 7.18], [9.798, 4.755, 6.192], [9.372, 10.736, 10.26]], "W": [[0.771, 8.124, 6.77], [5.293, 7.682, 5.724], [0.846, 2.271, 0.769], [5.377, 2.062, 3.57], [9.629, 10.547, 4.699]]}}, "run_times": ["r²SCAN response to a field in our DFT code, 4 runs (100 atoms): 29 to 33 s each on one H100."]}